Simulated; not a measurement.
{"formula": "MoNi9Si2", "space_group": "P4/mmm", "property": "relaxed structure and formation energy", "method": {"name": "r²SCAN", "program": "dft", "known_error": "On alloys and other crystals with few anions or none in our tests, it missed measured formation enthalpies by 0.05 eV per atom and volumes by 1.5% on average. Its competing phases and elements may have used any of our builds. Put on one zero, their energies agreed within 0.13 meV per atom in nine of ten, but about one magnetic run in fifty ended in another state."}, "notes": ["A learned potential took the relaxation's first steps, and DFT finished it. No distortion of lower symmetry was looked for, except any that an order of spins or orbitals brings, so the crystal may be unstable against one.", "The hull is built from a list of measured and predicted phases of these elements, in the same method. Most of those were relaxed by a learned potential and then loosely by DFT, which in a few left the potential's cell as it was.", "In our tests the cohesive energies of 22 transition metals missed by 0.4 eV per atom on average, and a compound carries its elements' errors in proportion.", "The states at the Fermi level are averaged over about 0.1 eV.", "A label such as Ni1 counts that element's sites, in the structure's order.", "The formation energy is relative to bcc Mo, ferromagnetic fcc Ni and diamond Si.", "Our list of phases has no other structure of this formula, so none was compared."], "values": {"formation_energy_eV_per_atom": -0.26, "energy_above_hull_meV_per_atom": 50, "cohesive_energy_eV_per_atom": 5.0, "band_gap_eV": 0.0, "states_at_fermi_level_per_eV_per_atom": 0.7, "unenhanced_sommerfeld_coefficient_mJ_per_K2_per_mol_of_atoms": 1.66, "density_g_per_cm3": 8.7, "volume_Å3_per_atom": 10.82, "magnetic_order": "none", "dimensions_of_bonding": 3, "is_polar": false, "nearest_neighbours_Å": {"Ni–Si": 2.43, "Ni–Ni": 2.46, "Mo–Ni": 2.49}, "neighbours": {"Mo": "12 Ni (4 at 2.49 and 8 at 2.53 Å) [cuboctahedron]", "Ni1": "4 Mo at 2.49 Å and 8 Ni at 2.53 Å [cuboctahedron]", "Ni2": "4 Si at 2.43 Å and 8 Ni (4 at 2.46 and 4 at 2.49 Å) [cuboctahedron]", "Ni3": "8 Ni at 2.46 Å and 4 Si at 2.49 Å [cuboctahedron]", "Ni4": "8 Ni (2 at 2.46, 4 at 2.49 and 2 at 2.53 Å), 2 Si at 2.49 Å and 2 Mo at 2.53 Å [cuboctahedron]", "Si": "12 Ni (4 at 2.43 and 8 at 2.49 Å) [cuboctahedron]"}, "shortest_distances_of_other_pairs_Å": {"Si–Si": 3.35, "Mo–Mo": 3.52, "Mo–Si": 3.58}, "lowest_mixture_of_other_formulas": [{"formula": "Ni3Si", "space_group": "Pm-3m", "share_of_atoms": 0.667, "formation_energy_eV_per_atom": -0.437, "structure_is_from": "the Materials Project"}, {"formula": "MoNi3", "space_group": "Pmmn", "share_of_atoms": 0.333, "formation_energy_eV_per_atom": -0.054, "structure_is_from": "the Materials Project"}], "energy_above_that_mixture_meV_per_atom": 50}, "structure": {"cell": {"a": 3.515, "c": 10.511}, "sites": [["Mo", "1a", 0, 0, 0], ["Ni", "1c", 0.5, 0.5, 0], ["Ni", "2e", 0, 0.5, 0.5], ["Ni", "2h", 0.5, 0.5, 0.3362], ["Ni", "4i", 0, 0.5, 0.1731], ["Si", "2g", 0, 0, 0.3408]], "relaxed_in": "r²SCAN", "before_relaxation": {"source": "a guess, made by putting other elements into a structure that a learned potential had relaxed, and scaling its cell", "space_group": "P4/mmm", "cell": {"a": 3.545, "c": 10.581}, "sites": [["Mo", "1a", 0, 0, 0], ["Ni", "1c", 0.5, 0.5, 0], ["Ni", "2e", 0, 0.5, 0.5], ["Ni", "2h", 0.5, 0.5, 0.3347], ["Ni", "4i", 0, 0.5, 0.169], ["Si", "2g", 0, 0, 0.3348]]}}, "notes_on_the_results": {"notes": ["No lower state came from starting with parallel or opposed spins."]}, "run_times": {"relaxation_and_ground_state": ["The learned potential PET-OMat, first guess at the structure, which DFT may not use (12 atoms): 13 s on 4 vCPUs (AMD EPYC).", "r²SCAN single point, 6 runs (12 atoms): from 6 s (256 k-points, light settings) to 34 s (256 k-points, spin-polarised, light settings) on 4 vCPUs, summing to 98 s.", "r²SCAN single point, 4 runs (24 atoms, 128 k-points, spin-polarised, light settings): 7 to 35 s each on 16 vCPUs, summing to 79 s.", "r²SCAN relaxation (12 atoms, 288 k-points, 7 steps): 6 s on 16 vCPUs (AMD EPYC).", "r²SCAN single point with band energies (12 atoms, 384 k-points, bands at 164 k-points): 8 s on 16 vCPUs (Intel Xeon).", "Together these used 32 vCPU-minutes."]}}